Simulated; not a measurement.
{"conductor": "TiSi2 (C54)", "space_group": "Fddd (70)", "shape": "a free-standing (001) film", "atoms_in_the_bare_cut's_repeat": "Ti8Si16", "cover_on_the_upper_face": "H", "nominal_thickness_nm_at_r²SCAN's_lattice": 1.7, "series": ["The (001) films of TiSi2 (C54), with H on the upper face", "Covers on the 1.70 nm (001) film of TiSi2 (C54)"], "about": "The ballistic conductance counts the channels that are open along the current, with the atoms at rest. It's the most that this perfect periodic structure could pass, with ideal contacts, and isn't a resistivity: a real line conducts far less once it's longer than a mean free path, and roughness can scatter its surface's states most.", "method": "Plane-wave PAW DFT in VASP, in r²SCAN, PBEsol and RPBE, at 450 eV, with the datasets H, Si and Ti_pv, about 13 Å of vacuum and no dipole correction. The structure is r²SCAN's, and in PBEsol and RPBE it's scaled evenly to that method's own bulk volume, without being relaxed again. The self-consistent run, which gives the work function, has a Gaussian smearing of 0.06 eV, and k-points that span 60 Å or more. In its fixed potential we took the bands and their slopes at 240 k-points in r²SCAN. Our own script then continued each level linearly across its cell of that mesh, found the chemical potential at 300 K, and averaged the number of open channels over the electrons' energies. The bulk's values are calculated likewise, along the same direction. The nominal thickness is that of a layer that holds the conductor's atoms at the bulk's mean volume for an atom. The adsorption energy is over the bare film and half of a molecule of H2, at 0 K and with no zero-point energy, so a negative one binds. 1 fΩ m² is 10⁻¹⁵ Ω m², and one quantum is 77.5 µS.", "structure_found_by": "It's a flat cut through the crystal. It keeps r²SCAN's bulk lattice along its plane, in the shortest repeat. PBEsol relaxed all its atoms, both as cut and from a shaken start with no symmetry. The shaken one ended no lower, to within 8 meV, so r²SCAN then relaxed the other. Longer repeats and other packings weren't searched, so it needn't be the lowest form, and a real film might reconstruct or break up. One H atom in each repeat was then set on the upper face at 6 places in turn, and the whole film was shaken and relaxed in PBEsol. Those ended up to 0.62 eV apart, and r²SCAN relaxed the lowest, in any symmetry that it nearly had and that cost it no energy. It did the same for the next that was over 0.02 eV higher, and this is the lower of the two. Other coverages, other orders and starts beneath the face weren't tried. The cover has one atom in each repeat of the bare film, or 5.1 per nm². It's perfectly ordered, so it changes the bands but scatters nothing. Its atoms lie 4.8 Å apart, in rows that are 4.1 Å apart and run at 0° to [1-10] and 60° to [100]. r²SCAN's relaxation has 0.1 eV of smearing, and k-points that span 40 Å or more. With those it also tried a start with parallel moments and one with mixed signs. No moment of 0.1 μB stayed that lowers the cell by 3 meV, so the final runs start with no spin.", "tests": "Our sums gave free electrons' exact conductance within 1% in one, two and three dimensions, but they can miscount at a node or a small gap, usually upwards, unless the mesh there is very fine. Several metals' bulk conductances are within about 1% of those that a second code, our DFT code, gave by another method, and CoSi's and CuAl2's within 3%. A finer mesh moved most tested bulks' by at most about 1%. In seven films, of Cu, Ru, Mo, NiAl, MoP, CoSi and NbAs, a cutoff of 600 eV, 5 Å more vacuum, denser k-points or a finer mesh for the bands moved r²SCAN's conductance by at most 1.1%, its excess energy by 0.4% and its work function by 0.03 eV (0.7%). ", "lab_check": "The conductance hasn't been checked against measurements. The work functions missed our check, on 24 clean faces of ten elements, in films of 1.5 nm or more, against Derry, Kern and Worth's recommended values (as arXiv:1902.07811 quotes them). On average r²SCAN's were 0.28 eV (5.9%) off, PBEsol's 0.20 eV (4.2%) and RPBE's 0.41 eV (8.7%), mostly too low, where our mark was 5%. Their changes between faces were 38 to 43% off, against a mark of 35%, though about 89% had the right sign.", "results": {"r²SCAN": {"ballistic_conductance_along": {"[1-10]": {"in_quanta_of_2e2_over_h_per_nm_of_width": 9.44, "per_area_of_the_cross_section_per_fOhm_m2": 0.429, "the_bulk's_per_fOhm_m2": 0.622, "over_the_bulk's": 0.69, "over_the_bare_film's": 0.922, "quanta_with_the_chemical_potential_shifted_by_eV": {"-0.2": 9.46, "-0.1": 9.13, "+0.1": 10.2, "+0.2": 11.1}, "conductivity_over_the_bulk's_if_all_states_had_one_lifetime": 0.434}, "[100]": {"in_quanta_of_2e2_over_h_per_nm_of_width": 10.4, "per_area_of_the_cross_section_per_fOhm_m2": 0.472, "the_bulk's_per_fOhm_m2": 0.669, "over_the_bulk's": 0.705, "over_the_bare_film's": 0.907, "quanta_with_the_chemical_potential_shifted_by_eV": {"-0.2": 11.8, "-0.1": 11.1, "+0.1": 10.5, "+0.2": 11.7}, "conductivity_over_the_bulk's_if_all_states_had_one_lifetime": 0.512}}, "density_of_states_at_the_chemical_potential_per_eV_and_atom_of_the_conductor": 0.37, "the_bulk's_density_of_states": 0.356, "mean_of_the_two_faces'_work_functions_eV": 3.74, "adsorption_energy_eV_per_atom": -0.15}, "PBEsol": {"lengths_scaled_by": 0.9958, "ballistic_conductance_along": {"[1-10]": {"in_quanta_of_2e2_over_h_per_nm_of_width": 9.47, "per_area_of_the_cross_section_per_fOhm_m2": 0.432, "the_bulk's_per_fOhm_m2": 0.624, "over_the_bulk's": 0.692, "over_the_bare_film's": 0.926, "quanta_with_the_chemical_potential_shifted_by_eV": {"-0.2": 9.68, "-0.1": 9.14, "+0.1": 10.2, "+0.2": 11.1}, "conductivity_over_the_bulk's_if_all_states_had_one_lifetime": 0.434}, "[100]": {"in_quanta_of_2e2_over_h_per_nm_of_width": 10.4, "per_area_of_the_cross_section_per_fOhm_m2": 0.473, "the_bulk's_per_fOhm_m2": 0.672, "over_the_bulk's": 0.704, "over_the_bare_film's": 0.916, "quanta_with_the_chemical_potential_shifted_by_eV": {"-0.2": 12.1, "-0.1": 11.2, "+0.1": 10.4, "+0.2": 11.6}, "conductivity_over_the_bulk's_if_all_states_had_one_lifetime": 0.504}}, "density_of_states_at_the_chemical_potential_per_eV_and_atom_of_the_conductor": 0.398, "the_bulk's_density_of_states": 0.38, "mean_of_the_two_faces'_work_functions_eV": 3.82, "adsorption_energy_eV_per_atom": -0.24}, "RPBE": {"lengths_scaled_by": 1.0101, "ballistic_conductance_along": {"[1-10]": {"in_quanta_of_2e2_over_h_per_nm_of_width": 9.6, "per_area_of_the_cross_section_per_fOhm_m2": 0.432, "the_bulk's_per_fOhm_m2": 0.613, "over_the_bulk's": 0.705, "over_the_bare_film's": 0.914, "quanta_with_the_chemical_potential_shifted_by_eV": {"-0.2": 9.81, "-0.1": 9.01, "+0.1": 10.6, "+0.2": 11.0}, "conductivity_over_the_bulk's_if_all_states_had_one_lifetime": 0.44}, "[100]": {"in_quanta_of_2e2_over_h_per_nm_of_width": 10.6, "per_area_of_the_cross_section_per_fOhm_m2": 0.476, "the_bulk's_per_fOhm_m2": 0.661, "over_the_bulk's": 0.721, "over_the_bare_film's": 0.895, "quanta_with_the_chemical_potential_shifted_by_eV": {"-0.2": 12.2, "-0.1": 11.1, "+0.1": 11.0, "+0.2": 11.8}, "conductivity_over_the_bulk's_if_all_states_had_one_lifetime": 0.517}}, "density_of_states_at_the_chemical_potential_per_eV_and_atom_of_the_conductor": 0.44, "the_bulk's_density_of_states": 0.397, "mean_of_the_two_faces'_work_functions_eV": 3.66, "adsorption_energy_eV_per_atom": -0.03}}, "agreement_on_the_conductance_per_area": {"[1-10]": {"range_across_methods_as_percent_of_their_mean": 1, "it_is": "below the bulk's in every method"}, "[100]": {"range_across_methods_as_percent_of_their_mean": 1, "it_is": "below the bulk's in every method"}}, "inside_the_film": {"about": "In r²SCAN. The shares of the conductance along [1-10] weigh each state by its projections on the atoms' spheres, which favour d orbitals.", "layers": 8, "spacings_of_the_top_layers_in_the_bulk_and_here_A": [[2.131, 2.132], [2.131, 2.142], [2.131, 2.13]], "the_cover": {"atoms_per_nm2": 5.1, "height_over_the_conductor's_highest_atom_A": 1.16, "bonds_within_1.25_times_its_shortest_A": {"Si": [1.66], "Ti": [1.99]}, "percent_of_the_conductance": 0.2}, "percent_of_the_conductance_by_layer_from_the_top": [["TiSi2", 14.4], ["TiSi2", 10.8], ["TiSi2", 11.0], ["TiSi2", 10.8], ["TiSi2", 10.9], ["TiSi2", 11.6], ["TiSi2", 10.9], ["TiSi2", 19.3]]}, "structure_in_r²SCAN": {"repeat_A": [[4.7607, 0.0, 0.0], [-2.3597, 4.1347, 0.0]], "currents'_directions": {"[1-10]": [1.0, 0.0, 0.0], "[100]": [0.502, 0.865, 0.0]}, "atoms_A": [["Si", 6.054, -3.375, 7.491], ["Si", 3.458, -4.813, 7.492], ["Ti", 5.936, -6.161, 7.476], ["Si", 2.354, -2.69, 9.622], ["Si", 7.154, -5.492, 9.623], ["Ti", 4.754, -4.09, 9.58], ["Si", 4.787, -5.473, 11.752], ["Si", 4.721, -2.706, 11.752], ["Ti", 2.374, -4.09, 11.75], ["Si", 5.909, -4.758, 13.876], ["Si", 3.595, -3.414, 13.878], ["Ti", 3.553, -6.154, 13.869], ["Si", 5.977, -3.415, 16.0], ["Si", 3.526, -4.756, 16.001], ["Ti", 5.929, -6.153, 16.004], ["Si", 2.331, -2.692, 18.124], ["Si", 7.152, -5.473, 18.144], ["Ti", 4.748, -4.086, 18.127], ["Si", 4.718, -5.483, 20.251], ["Si", 4.71, -2.696, 20.267], ["Ti", 2.338, -4.073, 20.301], ["Si", 5.87, -4.944, 22.317], ["Si", 3.541, -3.375, 22.489], ["Ti", 3.531, -6.245, 22.411], ["H", 0.037, 1.068, 23.646]]}, "run_times": ["r²SCAN relaxation of a bulk crystal, in VASP, 2 runs (6 atoms): 101 to 345 s each on 16 vCPUs (AMD EPYC).", "r²SCAN bands of a bulk crystal, in VASP (6 atoms): 865 s on 32 vCPUs (AMD EPYC).", "PBEsol relaxation of a bulk crystal, in VASP, 2 runs (6 atoms): 52 to 232 s each on 16 vCPUs (AMD EPYC).", "PBEsol bands of a bulk crystal, in VASP (6 atoms): 338 s on 32 vCPUs (Intel Xeon).", "RPBE relaxation of a bulk crystal, in VASP, 2 runs (6 atoms): 48 to 154 s each on 16 vCPUs (AMD EPYC).", "RPBE bands of a bulk crystal, in VASP (6 atoms): 447 s on 32 vCPUs (AMD EPYC).", "PBEsol relaxation of a film, in VASP, 10 runs (24 to 25 atoms): 304 to 3,104 s each on 32 vCPUs (AMD EPYC, Intel Xeon).", "r²SCAN relaxation of a film, in VASP, 3 runs (24 to 25 atoms): 2,315 to 4,719 s each on 32 vCPUs (AMD EPYC).", "r²SCAN single point of a film, in VASP, 7 runs (24 to 25 atoms): 1,160 to 3,753 s each on 32 vCPUs (AMD EPYC, Intel Xeon).", "r²SCAN bands of a film, in VASP, 2 runs (24 to 25 atoms): 4,005 to 4,171 s each on 32 vCPUs (AMD EPYC, Intel Xeon).", "r²SCAN single point of a bulk crystal, in VASP (6 atoms): 268 s on 16 vCPUs (Intel Xeon).", "PBEsol bands of a film, in VASP, 2 runs (24 to 25 atoms): 1,705 to 1,995 s each on 32 vCPUs (AMD EPYC).", "PBEsol single point of a bulk crystal, in VASP (6 atoms): 182 s on 16 vCPUs (AMD EPYC).", "RPBE bands of a film, in VASP, 2 runs (24 to 25 atoms): 2,421 to 4,480 s each on 32 vCPUs (AMD EPYC, Intel Xeon).", "RPBE single point of a bulk crystal, in VASP (6 atoms): 209 s on 16 vCPUs (AMD EPYC).", "r²SCAN relaxation of a molecule, in VASP, 2 runs (2 atoms): 26 to 31 s each on 16 vCPUs (AMD EPYC).", "r²SCAN single point of a molecule, in VASP (2 atoms): 12 s on 16 vCPUs (AMD EPYC).", "PBEsol single point of a film, in VASP (24 atoms): 714 s on 32 vCPUs (AMD EPYC).", "PBEsol relaxation of a molecule, in VASP, 2 runs (2 atoms): 6 to 11 s each on 16 vCPUs (AMD EPYC, Intel Xeon).", "PBEsol single point of a molecule, in VASP (2 atoms): 7 s on 16 vCPUs (AMD EPYC).", "RPBE single point of a film, in VASP (24 atoms): 932 s on 32 vCPUs (AMD EPYC).", "RPBE relaxation of a molecule, in VASP, 2 runs (2 atoms): 6 to 25 s each on 16 vCPUs (AMD EPYC).", "RPBE single point of a molecule, in VASP (2 atoms): 8 s on 16 vCPUs (AMD EPYC)."]}